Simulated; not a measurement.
{"formula": "Mn12O7F17", "space_group": "P1", "property": "magnetic ground state among collinear orders", "method": {"name": "r²SCAN+U (U = 1.7 eV on Mn)", "program": "dft", "known_error": "On oxides and halides with a U in our tests, it told rightly whether a magnet has a net moment or is an antiferromagnet in 158 of 184, missed measured ordered moments by 0.3 μB on average, and gave an order to 10 of 11 that really have none. Its competing phases and elements may have used any of our builds. Put on one zero, their energies agreed within 0.13 meV per atom in nine of ten, but about one magnetic run in fifty ended in another state."}, "notes": ["The moments are spins alone, and a site's is that within a sphere whose radius is about 0.4 of its atom's shortest bond.", "A label such as Mn1 counts that element's sites, in the structure's order.", "In our tests on five chlorides and bromides, the gap in r²SCAN with a U was up to 1.5 eV too narrow. We have tested no fluoride, whose gap may be several eV too narrow."], "caution": "Some of these results are doubtful; see the notes after them.", "structure": {"cell": {"a": 4.758, "b": 5.691, "c": 15.574, "alpha": 88.52, "beta": 89.84, "gamma": 84.77}, "sites": [["Mn", "1a", 0, 0, 0], ["Mn", "1a", 0.0089, 0.3263, 0.5221], ["Mn", "1a", 0.0197, 0.9746, 0.6784], ["Mn", "1a", 0.0248, 0.285, 0.8519], ["Mn", "1a", 0.0223, 1.0018, 0.3414], ["Mn", "1a", 0.4852, 0.8106, 0.8403], ["Mn", "1a", 0.5092, 0.8252, 0.4981], ["Mn", "1a", 0.4956, 0.8399, 0.175], ["Mn", "1a", 0.5026, 0.5039, 0.3404], ["Mn", "1a", 0.5095, 0.4628, 0.0119], ["Mn", "1a", 0.5294, 0.4846, 0.6785], ["Mn", "1a", 0.9916, 0.2974, 0.1912], ["O", "1a", 0.211, 0.0496, 0.2383], ["O", "1a", 0.2413, 0.0431, 0.9089], ["O", "1a", 0.2854, 0.759, 0.3894], ["O", "1a", 0.3038, 0.7482, 0.7254], ["O", "1a", 0.7762, 0.2677, 0.2916], ["O", "1a", 0.7963, 0.2466, 0.633], ["O", "1a", 0.7926, 0.2494, 0.9477], ["F", "1a", 0.2219, 0.2719, 0.0856], ["F", "1a", 0.258, 0.0301, 0.5777], ["F", "1a", 0.2643, 0.2517, 0.7474], ["F", "1a", 0.2748, 0.2625, 0.4111], ["F", "1a", 0.2555, 0.7694, 0.0617], ["F", "1a", 0.2698, 0.5377, 0.9004], ["F", "1a", 0.283, 0.5408, 0.2333], ["F", "1a", 0.3226, 0.528, 0.5681], ["F", "1a", 0.7317, 0.7485, 0.9541], ["F", "1a", 0.746, 0.5315, 0.4434], ["F", "1a", 0.7551, 0.5065, 0.7894], ["F", "1a", 0.7472, 0.7627, 0.284], ["F", "1a", 0.7409, 0.5279, 0.1284], ["F", "1a", 0.7774, 0.74, 0.6116], ["F", "1a", 0.7704, 0.0376, 0.1046], ["F", "1a", 0.8129, -0.0028, 0.7858], ["F", "1a", 0.8274, 0.0287, 0.4525]], "relaxed_in": "r²SCAN+U (U = 1.7 eV on Mn)", "starting_structure": "a calculated one from the Materials Project"}, "values": {"magnetic_order": "antiferromagnetic", "kind_of_order_is_decided_in_this_method": true, "net_moment_μB_per_formula_unit": 0.0, "site_moments_μB": {"Mn1": [3.21, -3.21], "Mn2": [4.11, -4.11], "Mn3": [3.5, -3.5], "Mn4": [3.37, -3.37], "Mn5": [3.36, -3.36], "Mn6": [4.01, -4.01], "Mn7": [4.13, -4.13], "Mn8": [4.1, -4.1], "Mn9": [3.43, -3.43], "Mn10": [4.12, -4.12], "Mn11": [3.56, -3.56], "Mn12": [3.21, -3.21], "O2": [0.03, -0.03], "O3": [0.07, -0.07], "O4": [0.09, -0.09], "O6": [0.05, -0.05], "F1": [0.04, -0.04], "F2": [0.05, -0.05], "F7": [0.07, -0.07], "F9": [0.09, -0.09], "F10": [0.06, -0.06], "F11": [0.03, -0.03], "F15": [0.05, -0.05]}, "list_of_orders": [{"order": "spins opposed in none of the Mn1–Mn4 pairs at 2.84 Å, none of the Mn12–Mn5 pairs at 2.88 Å, none of the Mn8–Mn9 pairs at 3.16 Å, none of the Mn10–Mn8 pairs at 3.36 Å, none of the Mn1–Mn6 pairs at 3.52 Å, none of the Mn10–Mn4 pairs at 3.57 Å, all at 3.62 Å, all of the Mn3–Mn6 pairs at 3.75 Å and all of the Mn11–Mn4 pairs at 3.84 Å", "energy_meV_per_magnetic_atom": -4.5}, {"order": "spins opposed in all of the Mn1–Mn4 pairs at 2.84 Å, all of the Mn12–Mn5 pairs at 2.88 Å, all of the Mn8–Mn9 pairs at 3.16 Å, none of the Mn10–Mn8 pairs at 3.36 Å, all of the Mn1–Mn6 pairs at 3.52 Å, all of the Mn10–Mn4 pairs at 3.57 Å, all at 3.62 Å, none of the Mn3–Mn6 pairs at 3.75 Å and none of the Mn11–Mn4 pairs at 3.84 Å", "energy_meV_per_magnetic_atom": -1.9}, {"order": "spins opposed in all of the Mn1–Mn4 pairs at 2.84 Å, none of the Mn12–Mn5 pairs at 2.88 Å, none of the Mn8–Mn9 pairs at 3.16 Å, all of the Mn10–Mn8 pairs at 3.36 Å, all of the Mn1–Mn6 pairs at 3.52 Å, none of the Mn10–Mn4 pairs at 3.57 Å, none at 3.62 Å, none of the Mn3–Mn6 pairs at 3.75 Å and none of the Mn11–Mn4 pairs at 3.84 Å", "energy_meV_per_magnetic_atom": -1.8}, {"order": "the ground state's order (spins opposed in all of the Mn1–Mn4 pairs at 2.84 Å, all of the Mn12–Mn5 pairs at 2.88 Å, none of the Mn8–Mn9 pairs at 3.16 Å, none of the Mn10–Mn8 pairs at 3.36 Å, all of the Mn1–Mn6 pairs at 3.52 Å, none of the Mn10–Mn4 pairs at 3.57 Å, all at 3.62 Å, all of the Mn3–Mn6 pairs at 3.75 Å and all of the Mn11–Mn4 pairs at 3.84 Å)", "energy_meV_per_magnetic_atom": -1.6}, {"order": "parallel spins", "energy_meV_per_magnetic_atom": 0}]}, "ground_state": {"method": "r²SCAN+U", "program": "dft", "energy_above_hull_meV_per_atom": 41}, "notes_on_the_results": {"notes": ["By their coarse meshes of k-points, the list's energies can be several meV off.", "Spins are opposed in all of the Mn1–Mn4 pairs at 2.79 Å and in all of the Mn12–Mn5 pairs at 2.84 Å. The pairs that F bridges at over 140° are Mn–F–Mn at 3.87 Å (141°), all parallel.", "This is the lowest state found from 58 collinear starts. The list's distances and energies, per Mn, are from rougher runs with fewer k-points, on the structure relaxed from parallel spins. With the two compared states relaxed and with the full k-points, this state lies 6.4 meV per Mn below parallel spins. The order that is lowest in the list has no final run to set against this one, so the pattern of the opposed spins is in doubt. The list leaves out further states, from −1.0 up.", "The electrons with a U may settle in several states, and this is the lowest that a search found in this cell."]}}